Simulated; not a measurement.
{"film": "amorphous In–Zn oxide (In:Zn = 1:2)", "defect": "an added O₂ molecule", "series": "O₂ molecules in amorphous In–Zn oxide (In:Zn = 1:2), from site to site", "method": "Plane-wave PAW DFT in our DFT code, at the one k-point (¼, ¼, ¼) and at the film's own fixed lattice. r²SCAN found the structures, with the middle of a smooth cutoff at 330 eV in the searches and then at 540 eV. HSE06, DD-PBE0 and HISS are single points at those structures, at 510 eV. DD-PBE0 has 1/ε∞ = 0.249 of exact exchange, by the film's calculated ε∞, and HISS is a double range-separated hybrid. An even number of electrons was relaxed without spin, and then tested for a lower magnetic state in r²SCAN, but not in the hybrids. \"HSE06, relaxed\" is no single point, but has each structure converged again in HSE06. At each charge DFT relaxed starting structures about the site. Where a first round of those gave a form of the wanted sort, with an even number of electrons, a learned potential proposed more. The lowest form of that sort was taken, which needn't be the lowest in the cell. Where hops were searched, it then settled, step by step, into any lower minimum that it reaches with its charge kept, either over less than 0.2 eV or, if that minimum is no hop away, by a way no higher than its lowest hop. The film wasn't annealed about it. The two added O stay bonded: as a molecule at 0, a superoxide at −1 and a peroxide at −2. Unlike other even forms, the molecule was relaxed with spin, as a triplet, and has to keep at least 1.4 of its spin of 2 on its own atoms. Two separate added O may lie lower, and so may the charge −4, as two oxide ions. The first starts lay within about 3.5 Å of the chosen O, and were followed wherever they relaxed to. No dispersion correction was added, which would lower a molecule's energy in the film. Its turning and rattling are treated as harmonic vibrations, which is crude in a wide void. A formation energy has the Fermi level at the same method's conduction edge, counts O from ½O₂ at rest, and has Kumagai and Oba's correction for a charge's images. A level (q/q′) is the Fermi level at which those charges' lowest forms tie. Unless they say otherwise, levels are counted from the same method's conduction edge in the perfect cell, with its atoms at rest, so a positive one is in the band. The valence edge is that cell's highest filled level, and a level under it means that the holes would rather be in the band. Two charges' forms may lie at different places, and what is calculated from both then includes the energy of that move. The edges are from a 2×2×2 mesh through Γ. Electrons that spread over more than a quarter of the atoms are the band's, and give no value. Atoms' charges and spins, lengths and harmonic wavenumbers are r²SCAN's, the last with all but the defect's own atoms held. A free energy adds the ideal gases, those atoms' modes and an O₂'s spin states, less the chosen O's three modes for each O of the film that those atoms include or replace, and no other change in the film's vibrations or edges. To see whether the glass itself had relaxed, each of r²SCAN's forms was undone and relaxed, which can miss a gain. A form one hop away wasn't, and may include one. It's the end of a hop that was recorded, and others may end lower. In, Ga and Zn count as bonded to O, F or N within 2.65, 2.35 and 2.5 Å, and to Cl within 0.35 more. Two anions are bonded within 2.1 Å, or 2.3 with Cl. A metal's count of O leaves out an added O₂. Its bond to O is broken or made if it passes that length by 0.15 Å on both sides. Coordinates are in Å from the middle of the defect's anions, or from the O that has most of a lone hole, as are a form's distances to the chosen site and to other forms. The film's change leaves out any atom that is added or taken out, with its bonds.", "film's_making": "The film is modelled by 7 cubic, periodic and stoichiometric cells of 156 atoms, with no surface and no hydrogen of their own. A learned potential cooled each from a melt, at 10 K/ps from 1,900 to 700 K, at no pressure. 1 more of this film's cells was dropped for beginning to crystallise. r²SCAN relaxed the cells to zero pressure, though a cube keeps a shear stress of about 1 GPa, and aged them: it put a vacancy (neutral, and +2) or a proton at each O, or a hydride beside each metal atom, relaxed, undid that and relaxed again, and kept any form that was over 0.04 eV lower with no O–O or metal–metal bond. A wider search can still find lower ones. A sputtered or ALD film isn't made so, and its structure may differ.", "known_errors": "At 30 sites of ten such defects in three compositions, r²SCAN's search was repeated with up to twice the starts and other random shakes. Of their 55 forms, 51 kept their energy within 0.05 eV. The other four differed by 0.3 to 0.5 eV (20 to 35% of r²SCAN's mean gap), two each way, so a search can miss a lower form. In cells four times as large, relaxed again in r²SCAN at the lower cutoff and with no new search, 55 formation energies moved by 0.13 eV, and 39 levels by 0.12 (root mean squares; both about 9% of that gap). Those of charged added O, of two holes and of two trapped electrons moved by up to 0.5. At the same structures, 16 r²SCAN levels differed in VASP by 0.04 eV, and 47 formation energies by 0.08 (root mean squares; 3 and 6% of that gap). From each method's conduction edge, 27 two-electron levels of added O, and of N, F or Cl in an O's place, lay on average 0.60 eV higher in r²SCAN than in the RPA with G₀W₀'s edge, and 0.42 higher in HSE06 (20 and 14% of G₀W₀'s gap). DD-PBE0's and HISS's differed from the RPA's by 2 and 4% of it (root mean squares).", "lab_check": "No energy or level of this defect in an amorphous film was compared with a measurement, so those and their trends with composition are unchecked. We found no sound measured energy of a peroxide of In, Ga or Zn. In crystals, the enthalpies of making Li₂O₂, SrO₂ and BaO₂ from their metals' oxides and O₂ were compared with measured ones, at 298 K and with r²SCAN's harmonic modes. HSE06's were too high by 0.29 eV for each added O (a root mean square; 49% of their size), which misses our bar of 0.2 eV, DD-PBE0's by 49%, HISS's by 41% and r²SCAN's by 27%. HSE06's changes between metals were off by 17% of the measured changes, within our bar of 50%. HSE06's gap of amorphous InGaZnO₄ is 21% under measured ones, and DD-PBE0's and HISS's are 8 to 9% over.", "cell": {"atoms": "In24 Zn48 O84", "side_Å": 12.48, "film's_density_g/cm³": 6.17}, "site": "cell 4, site 121, an O that was chosen beside its cell's widest void", "cell's_gap_eV": {"r²SCAN": 0.91, "HSE06": 2.02, "DD-PBE0": 2.7, "HISS": 2.91, "HSE06, relaxed": 2.09}, "calculated_static_permittivity_in_the_correction": 14.1, "charges": [{"charge": "0", "starting_structures": "28, of which 5 shared their charge with a band, or had another spin on the molecule", "it_is": "a triplet O₂ molecule", "bonds": ["O–O at 1.212 Å"], "its_anions": [{"atom": "O", "its_metals_(and_how_many_O_each_has)": "none", "Bader_charge_e": -0.08, "spin": 0.88}, {"atom": "O", "its_metals_(and_how_many_O_each_has)": "none", "Bader_charge_e": -0.08, "spin": 0.9}], "from_the_chosen_site_Å": 2.33, "film's_change": {"furthest_move": "Zn by 0.42 Å", "bonds_made": "1 Zn–O"}, "atoms_within_3.5_Å_xyz": "O -0.15 0.17 -0.56; O 0.15 -0.17 0.56; O -2.35 0.70 0.57; O 1.15 -2.22 -0.64; O 0.47 2.32 1.16; O 2.54 0.51 -0.67; Zn -2.55 -0.76 -0.74; Zn 2.52 -1.14 0.34; Zn -1.36 2.43 0.43; Zn -0.34 -2.75 0.56; Zn 1.72 1.13 -2.33; O -2.05 -2.56 -0.27; O 0.71 -0.15 -3.28; In 2.31 2.44 0.17", "its_own_atoms'_wavenumbers_cm⁻¹": [1508, 246, 236, 173, 156, 92], "formation_energy_eV": {"r²SCAN": 0.77, "HSE06": 1.26, "DD-PBE0": 1.25, "HISS": 1.16, "HSE06, relaxed": 1.27}, "to_add_for_a_free_energy_eV": {"against": "0.2 bar of O₂", "100 °C": 0.65, "250 °C": 0.89}}, {"charge": "−1", "starting_structures": "14, of which 1 shared their charge with a band, or had another spin on the molecule", "it_is": "a superoxide ion", "bonds": ["O–O at 1.333 Å"], "its_anions": [{"atom": "O", "its_metals_(and_how_many_O_each_has)": "In at 2.40 Å (4 O)", "Bader_charge_e": -0.46, "spin": 0.4}, {"atom": "O", "its_metals_(and_how_many_O_each_has)": "Zn at 2.14 Å (4 O), In at 2.50 Å (5 O)", "Bader_charge_e": -0.39, "spin": 0.48}], "from_the_chosen_site_Å": 2.63, "film's_change": {"furthest_move": "O by 1.22 Å", "move_over_0.5_Å": "2 O and 1 Zn", "bonds_broken": "1 In–O", "bonds_made": "1 In–O and 1 Zn–O"}, "its_own_atoms'_wavenumbers_cm⁻¹": [1130, 401, 281, 214, 189, 135], "highest_filled_Kohn–Sham_level,_where_it's_over_the_valence_edge_and_lies_at_the_defect,_from_the_conduction_edge_eV": {"r²SCAN": -0.67, "HSE06, relaxed": -1.61}, "formation_energy_eV": {"r²SCAN": 0.39, "HSE06": 0.73, "DD-PBE0": 0.41, "HISS": 0.24, "HSE06, relaxed": 0.68}, "of_which_the_images'_correction_in_r²SCAN_eV": 0.09, "to_add_for_a_free_energy_eV": {"against": "0.2 bar of O₂", "100 °C": 0.69}}, {"charge": "−2", "starting_structures": "40", "it_is": "a peroxide ion", "bonds": ["O–O at 1.459 Å"], "its_anions": [{"atom": "O", "its_metals_(and_how_many_O_each_has)": "Zn at 2.01 Å (3 O), Zn at 2.03 Å (3 O), Zn at 2.14 Å (5 O)", "Bader_charge_e": -0.71}, {"atom": "O", "its_metals_(and_how_many_O_each_has)": "Zn at 1.99 Å (3 O), Zn at 2.21 Å (4 O), In at 2.21 Å (5 O)", "Bader_charge_e": -0.7}], "from_the_chosen_site_Å": 3.17, "film's_change": {"furthest_move": "O by 2.25 Å", "move_over_0.5_Å": "2 O and 1 Zn", "bonds_broken": "3 Zn–O", "bonds_made": "2 In–O and 2 Zn–O"}, "atoms_within_3.5_Å_xyz": "O 0.36 0.56 0.30; O -0.36 -0.56 -0.30; Zn 0.71 -1.74 -1.50; Zn 2.15 0.04 1.10; Zn 0.21 2.33 -0.64; Zn -0.42 1.23 2.19; In -2.08 -0.18 -1.64; Zn -1.22 -2.24 0.84; O -1.00 -0.95 2.40; O -0.88 1.60 -2.12; O 1.62 -1.83 1.59; O -0.55 -1.27 -2.96; O 1.61 1.22 2.59; O 0.01 -3.28 -0.53; O -0.22 3.19 1.07; O -2.41 1.36 1.97; O -2.69 -2.01 -0.59", "its_own_atoms'_wavenumbers_cm⁻¹": [917, 493, 412, 390, 319, 288], "highest_filled_Kohn–Sham_level,_where_it's_over_the_valence_edge_and_lies_at_the_defect,_from_the_conduction_edge_eV": {"HSE06, relaxed": -1.64}, "formation_energy_eV": {"r²SCAN": -0.12, "HSE06": 0.01, "DD-PBE0": -0.61, "HISS": -0.9, "HSE06, relaxed": -0.05}, "of_which_the_images'_correction_in_r²SCAN_eV": 0.34, "to_add_for_a_free_energy_eV": {"against": "0.2 bar of O₂", "100 °C": 0.79}}], "between_the_charges'_forms_in_r²SCAN_Å": {"0 and −1": 1.8, "0 and −2": 4.2, "−1 and −2": 3.0}, "levels_from_the_conduction_edge_eV": {"(0/−2)": {"r²SCAN": -0.45, "HSE06": -0.63, "DD-PBE0": -0.93, "HISS": -1.03, "HSE06, relaxed": -0.66}, "(0/−1)": {"r²SCAN": -0.39, "HSE06": -0.54, "DD-PBE0": -0.84, "HISS": -0.92, "HSE06, relaxed": -0.58}, "(−1/−2)": {"r²SCAN": -0.51, "HSE06": -0.72, "DD-PBE0": -1.02, "HISS": -1.14, "HSE06, relaxed": -0.73}}, "correlation_energy_U,_the_second_electron's_level_less_the_first's_eV": {"r²SCAN": -0.13, "HSE06": -0.18, "DD-PBE0": -0.18, "HISS": -0.22, "HSE06, relaxed": -0.15}, "stablest_of_these_charges_at_the_conduction_edge,_before_any_hop": {"r²SCAN": "−2", "HSE06": "−2", "DD-PBE0": "−2", "HISS": "−2", "HSE06, relaxed": "−2"}, "those_methods_agree_on_it": true, "note_on_the_runs": "A run of rough relaxations has up to four, with the time of all and the steps of the longest.", "run_times": ["rough r²SCAN relaxations of a search, in our DFT code, 7 runs (158 atoms): 447 to 1,177 s each on 8 vCPUs (AMD EPYC, Intel Xeon).", "rough r²SCAN relaxations of a search, in our DFT code, 29 runs (156 to 158 atoms): 201 to 2,291 s each on 4 vCPUs (AMD EPYC, Intel Xeon).", "relaxations with a learned potential, and not DFT, 2 runs (158 atoms): 6 to 7 s each on one shared H100.", "r²SCAN relaxation and single point, in our DFT code (158 atoms): 382 s on 16 vCPUs (AMD EPYC).", "single points in HSE06, DD-PBE0, HISS, with the search for lower states, in our DFT code, 3 runs (158 atoms): 39 to 176 s each on one H100.", "HSE06 relaxation and single point, in our DFT code, 3 runs (158 atoms): 21 to 85 s each on one H100.", "r²SCAN force constants by finite differences, in our DFT code, 4 runs (156 to 158 atoms): 183 to 1,646 s each on 8 vCPUs (AMD EPYC, Intel Xeon).", "r²SCAN relaxation and single point, in our DFT code, 2 runs (158 atoms): 187 to 437 s each on 8 vCPUs (AMD EPYC).", "the molecule O₂ in each method, in our DFT code (2 atoms): 65 s on one H200.", "rough r²SCAN relaxations of a search, in our DFT code (156 atoms): 7 s on one H200.", "r²SCAN relaxation and single point, in our DFT code (156 atoms): 18 s on one H200.", "single points in HSE06, DD-PBE0, HISS, with the search for lower states, in our DFT code (156 atoms): 35 s on one H200.", "HSE06 relaxation and single point, in our DFT code (156 atoms): 27 s on one H200.", "single points in r²SCAN, HSE06, DD-PBE0, HISS, with the search for lower states, in our DFT code (156 atoms): 111 s on one H200.", "single points in HSE06, with the search for lower states, in our DFT code (156 atoms): 34 s on one H200."]}